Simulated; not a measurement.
{"formula": "CaWO4", "space_group": "I4_1/a", "property": "relaxed structure and ground state", "method": {"name": "optB86b-vdW", "program": "VASP 6.6.1", "in_general": "The crystal is relaxed with density functional theory in VASP, a plane-wave PAW code, using optB86b-vdW, a nonlocal van der Waals functional, with spin. DFT starts from a learned potential's guess (PET-MAD or PET-OMat) where that lies near the starting structure, and from the starting structure too where the guess goes far. A few collinear magnetic orders are tried wherever a moment survives, and the relaxation keeps the starting symmetry unless such an order lowers it. All this is at 0 K, for perfectly ordered crystals, without zero-point energy, spin–orbit coupling or a Hubbard U. VASP gives the energies, forces and stresses, and our own optimiser moves the atoms and the cell, with the stress corrected for the finite cutoff."}, "structure": {"origin_choice": 2, "cell": {"a": 5.241, "c": 11.344}, "sites": [["Ca", "4a", 0, 0.25, 0.125], ["W", "4b", 0, 0.25, 0.625], ["O", "16f", 0.1548, 0.0071, 0.7115]], "relaxed_in": "optB86b-vdW", "starting_structure": "a measured one from the Crystallography Open Database", "before_relaxation": {"space_group": "I4_1/a", "origin_choice": 2, "cell": {"a": 5.243, "c": 11.374}, "sites": [["Ca", "4a", 0, 0.25, 0.125], ["W", "4b", 0, 0.25, 0.625], ["O", "16f", 0.1488, 0.0038, 0.7159]]}}, "values": {"volume_Å3_per_atom": 12.99, "density_g_per_cm3": 6.14, "formation_energy_eV_per_atom": -2.83, "band_gap_eV": 4.05, "least_direct_gap_eV": 4.05, "magnetic_order": "none"}, "measured": ["Measured at an unlisted temperature: a = 5.243 Å and c = 11.374 Å (Hazen et al., Journal of Physics and Chemistry of Solids, 1985; COD 9009627). The relaxed volume is 0.3% smaller. In the measured cell, the relaxed fractional coordinates put every atom within 0.07 Å of its measured place."], "notes_on_the_results": {"notes": ["Relaxed CaWO₄: space group I4_1/a, 12 atoms in the primitive cell, 12.99 Å³ per atom, 6.14 g/cm³", "Neighbours: Ca has 8 O (4 at 2.43 and 4 at 2.46 Å) [CaO₈ triangular dodecahedron]. W has 4 O at 1.80 Å [WO₄ tetrahedron, angles 107 to 114°]. O has 1 W at 1.80 Å and 2 Ca at 2.43 and 2.46 Å. The shortest Ca–W distance is 3.71 Å, Ca–Ca 3.86 Å and W–W 3.86 Å.", "Formation energy: −2.830 eV per atom, from fcc Ca (space group Fm-3m), bcc W (space group Im-3m) and O₂ molecules.", "Magnetism: no moments survive from a start with parallel spins.", "Band gap (optB86b-vdW): 4.05 eV, direct, at Γ."]}, "run_times": {"this_calculation": ["VASP, optB86b-vdW single point, 2 runs (12 atoms): 84 s (128 k-points) and 98 s (32 k-points, spin-polarised, light settings) on 16 vCPUs (AMD EPYC).", "The learned potential PET-OMat, finite-difference Hessian to precondition DFT's relaxation (12 atoms): 9 s on 4 vCPUs (AMD EPYC).", "VASP, optB86b-vdW relaxation (12 atoms, 32 k-points, 3 steps): 86 s on 16 vCPUs (Intel Xeon).", "VASP, optB86b-vdW single point with band energies (12 atoms, 75 k-points, bands at 83 k-points): 5.7 min on 16 vCPUs (AMD EPYC).", "Together these used 2.7 vCPU-hours."]}}